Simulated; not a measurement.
{"material": "amorphous Co₇₇B₁₃Ti₁₀", "nominal_atomic_percent": {"B": 13.0, "Co": 77.0, "Ti": 10.0}, "how_its_cells_were_made": "The learned potential PET-OMat-S 1.0 cooled 4 melts of about 100 atoms (starting temperature 2600 to 3100 K) at 72 to 86 K/ps, with its pressure corrected to DFT's, to 45% of their starting temperature, and then to 300 K in a few ps. VASP, in r²SCAN at one k-point, with collinear spin from a ferromagnetic start, then relaxed each glass's atoms and volume at 0 K. So fast a quench leaves more disorder than a real glass has, and the composition may really crystallise or unmix.", "cell": "Number 1 of 4. One cell's values scatter about the glass's.", "atoms_in_the_cell": {"B": 13, "Co": 77, "Ti": 10}, "structure": {"method": "A learned potential's quench, relaxed in r²SCAN by VASP.", "cubic_cell_side_angstrom": 10.214, "positions_angstrom": {"B": [[5.61, 4.17, 4.0], [8.06, 6.49, 2.54], [3.92, 4.07, 7.97], [5.9, 5.32, 0.17], [5.46, 9.54, 0.62], [7.44, 9.22, 6.13], [8.47, 1.83, 3.09], [0.36, 3.82, 6.58], [3.54, 9.56, 3.16], [9.14, 8.22, 9.39], [4.12, 10.16, 9.92], [9.86, 4.05, 1.28], [2.64, 0.29, 0.54]], "Co": [[0.57, 0.52, 5.54], [3.88, 2.89, 3.61], [0.84, 0.81, 10.05], [4.3, 7.67, 3.42], [8.98, 3.6, 9.61], [0.72, 7.32, 8.5], [3.96, 5.31, 3.4], [7.34, 9.14, 0.28], [9.21, 8.85, 4.99], [7.4, 0.75, 1.73], [5.77, 8.15, 7.04], [7.48, 0.31, 4.32], [8.66, 4.28, 7.19], [0.21, 3.0, 3.19], [8.46, 6.63, 4.53], [1.02, 3.1, 9.98], [3.89, 9.04, 5.48], [0.92, 8.26, 0.42], [8.91, 7.33, 0.92], [3.4, 7.75, 7.46], [10.08, 9.74, 8.45], [9.48, 2.03, 1.27], [9.77, 4.62, 4.9], [5.0, 6.31, 5.72], [2.68, 6.89, 9.67], [1.78, 8.89, 4.19], [2.19, 3.15, 7.59], [5.98, 0.46, 6.3], [7.03, 9.72, 8.27], [3.68, 3.97, 5.74], [3.67, 3.52, 1.29], [4.34, 10.07, 7.83], [5.13, 3.5, 9.63], [10.03, 2.21, 7.82], [8.48, 1.03, 9.53], [7.87, 8.6, 2.85], [5.68, 4.4, 7.02], [9.85, 0.36, 3.28], [0.66, 6.76, 4.59], [10.12, 8.1, 2.82], [6.44, 2.32, 3.31], [5.67, 2.58, 5.45], [8.68, 0.43, 6.79], [9.45, 9.74, 1.05], [7.03, 4.67, 8.84], [1.45, 2.72, 5.31], [9.8, 6.29, 6.57], [0.55, 4.75, 8.33], [7.25, 4.33, 5.27], [5.71, 9.45, 2.6], [4.88, 0.62, 4.19], [3.43, 1.43, 5.82], [7.1, 2.82, 0.65], [4.8, 8.22, 9.4], [5.72, 4.34, 1.92], [0.56, 5.7, 0.25], [2.86, 6.79, 5.03], [1.8, 4.73, 4.13], [6.29, 8.36, 4.72], [8.65, 8.14, 7.35], [4.71, 5.88, 8.67], [4.04, 5.95, 1.01], [2.41, 9.22, 9.09], [8.96, 6.08, 8.84], [9.94, 5.63, 2.59], [3.23, 1.86, 9.6], [7.26, 6.25, 6.72], [5.83, 1.06, 9.68], [2.35, 0.98, 3.8], [2.74, 4.55, 9.57], [1.74, 4.42, 1.84], [3.63, 8.72, 1.25], [6.33, 6.11, 3.74], [1.88, 1.95, 1.7], [7.9, 5.27, 0.82], [4.63, 2.18, 7.63], [1.59, 9.81, 2.04]], "Ti": [[2.31, 5.61, 7.03], [8.05, 4.12, 2.98], [6.02, 7.22, 1.57], [6.94, 7.13, 9.13], [2.05, 6.92, 2.31], [8.87, 2.36, 5.29], [1.19, 8.43, 6.5], [1.96, 0.84, 7.61], [4.57, 1.26, 1.67], [7.18, 2.33, 7.83]]}}, "density": {"method": "The volume that VASP's r²SCAN gave after the learned potential's quench.", "known_error": "Against 31 measured amorphous metals it was 3% high on average, and its root-mean-square error in a change was 9%.", "g_per_cm3": 8.04}}